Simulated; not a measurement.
{"formula": "BaSrCr2O8", "space_group": "R-3", "property": "large polarons", "method": {"name": "r²SCAN, by Fröhlich's model and Feynman's solution of it, from the band masses, the Born charges and the vibrations at Γ", "program": "dft", "known_error": "In our tests on six simple semiconductors and halides, the electrons' coupling lay within 20% of the value that follows from measurements in five (listed by Devreese, arXiv:cond-mat/0004497) and was half of it in CuCl (whose measured phonon we took from memory), and holes, edges of d or f bands and compounds of Pb, Bi or Po weren't tested."}, "notes": ["Masses are in electron masses, at the polar phonons' energy from each band edge, and α is the Fröhlich coupling. The model leaves out short-range forces, which can trap a carrier whatever its α.", "Here k is in the reciprocal vectors of the cell that is given.", "The remaining notes are on the crystal's structure and ground state.", "In a chromate or an alkali metal's vanadate, the gap in r²SCAN can be too wide, as four were by 15 to 23% in our tests."], "caution": "Some of these results are doubtful; see the notes after them.", "structure": {"cell": {"a": 5.318, "c": 22.486}, "sites": [["Ba", "3a", 0, 0, 0], ["Sr", "3b", 0, 0, 0.5], ["Cr", "6c", 0, 0, 0.2553], ["O", "6c", 0, 0, 0.3279], ["O", "18f", 0.021, 0.3977, 0.4342]], "relaxed_in": "r²SCAN", "starting_structure": "a calculated one from the Alexandria database"}, "values": {"electron_frohlich_coupling": null, "electron_polaron_binding_meV": null, "electron_polaron_mass_m_e": null, "hole_frohlich_coupling": null, "hole_polaron_binding_meV": null, "hole_polaron_mass_m_e": null, "mean_longitudinal_polar_phonon_meV": 32}, "ground_state": {"method": "r²SCAN", "program": "dft", "energy_above_hull_meV_per_atom": 47, "magnetic_order": "none"}, "notes_on_the_results": {"notes": ["ε∞ is 3.29 and ε₀ is 9.90, and 1/ε∞ − 1/ε₀, as a mean over directions, is 0.203. The longitudinal polar modes that screen most lie between 14 and 122 meV. One mean stands for them only roughly.", "Electrons, at Γ: the conductivity mass is 5.0, and α uses ⟨√m⟩² = 5.1, over 2 bands. Summed over the polar modes, α is 10.16, and with a mean phonon of 32 meV the length √(ħ/2mω) is 4.8 Å. The polaron is bound by 443 meV, and its mass is 770. The bands' mixing, which is left out, would make the polaron heavier. By direction and band, the masses run from about 2.3 to 15 or more, so one mass stands for them only roughly. The polaron's binding and mass are unsure, since so strongly coupled a carrier may well trap itself and hop, which a large polaron's model doesn't describe. None of these numbers for the electrons counts as a value, since in r²SCAN another valley at the zone-boundary point k = (0, 0.5, 1), or a flat stretch of the band, lies within 0.05 eV of their edge, and the model leaves that out.", "Holes, at the zone-boundary point k = (0, 0.5, 1): the conductivity mass is 3.5, and α uses ⟨√m⟩² = 4.0. Summed over the polar modes, α is 8.97, and with a mean phonon of 32 meV the length √(ħ/2mω) is 5.5 Å. The polaron is bound by 366 meV, and its mass is 460. With the band's anisotropy, the coupling is taken to add to the polaron's mass as α = 10.30 would in a round band. By direction and band, the masses run from about 1.9 to 8.9 or more, so one mass stands for them only roughly. The polaron's binding and mass are unsure, since so strongly coupled a carrier may well trap itself and hop, which a large polaron's model doesn't describe. None of these numbers for the holes counts as a value, since in r²SCAN another valley at Γ, or a flat stretch of the band, lies within 0.05 eV of their edge, and the model leaves that out."]}, "run_times": {"this_property": ["r²SCAN DFPT Γ-point phonons, permittivity and Born charges with their ground state (12 atoms, 49 k-points, further k-points of its own for the field's response): 13 s on 16 vCPUs (AMD EPYC).", "r²SCAN single point with band energies, 5 runs (12 atoms, 49 k-points): from 7 s (bands at 3 k-points) to 24 s (bands at 77 k-points) on 4 vCPUs (Intel Xeon), summing to 57 s.", "r²SCAN single point with band energies (12 atoms, 49 k-points, bands at 189 k-points): 7 s on 16 vCPUs (AMD EPYC).", "Together these used 9.1 vCPU-minutes."]}}